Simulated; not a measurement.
{"formula": "TaSe2", "space_group": "C2/m", "property": "electric field gradients and quadrupole couplings", "method": {"name": "r²SCAN+rVV10", "program": "dft", "known_error": "In our tests on 74 crystals, 83 quadrupole couplings of various elements lay typically 10% from the measured ones, and within 25% four times in five, though small ones can be far off."}, "notes": ["The gradients are for atoms at rest. Vzz is the tensor's principal value of largest size. A coupling is the size of eQVzz/h, for the isotope's tabulated quadrupole moment Q (Stone, IAEA, INDC(NDS)-0833, 2021). A site's number counts its element's sites in the structure's order.", "Spin–orbit coupling is left out, which can move the gradients at and beside Ta. In our tests it moved some heavy elements' by next to nothing, and Bi's in Bi₂Se₃ by over half."], "caution": "Some of these results are doubtful; see the notes after them.", "structure": {"cell": {"a": 13.831, "b": 3.485, "c": 8.798, "beta": 110.4}, "sites": [["Ta", "2a", 0, 0, 0], ["Ta", "4i", 0.3477, 0, 0.6943], ["Se", "4i", 0.017, 0, 0.3079], ["Se", "4i", 0.3009, 0, 0.3688], ["Se", "4i", 0.356, 0, 0.9834]], "relaxed_in": "r²SCAN+rVV10", "starting_structure": "a calculated one from the Alexandria database"}, "values": {"sites": {"Ta1": {"Vzz_1e21_V_per_m2": -13.8, "asymmetry": 0.69, "Vzz_axis": "at 58° to its shortest bond (to Se)", "isotope": "181Ta", "quadrupole_coupling_size_MHz": 1058, "highest_NQR_line_MHz": 215}, "Ta2": {"Vzz_1e21_V_per_m2": -14.6, "asymmetry": 0.11, "Vzz_axis": "at 50° to its shortest bond (to Se)", "isotope": "181Ta", "quadrupole_coupling_size_MHz": 1117, "highest_NQR_line_MHz": 239}, "Se1": {"Vzz_1e21_V_per_m2": 6.32, "asymmetry": 0.43}, "Se2": {"Vzz_1e21_V_per_m2": -3.83, "asymmetry": 0.47}, "Se3": {"Vzz_1e21_V_per_m2": -7.82, "asymmetry": 0.12}}}, "ground_state": {"method": "r²SCAN+rVV10", "program": "dft", "energy_above_hull_meV_per_atom": 20, "magnetic_order": "none"}, "notes_on_the_results": {"notes": ["By Löwdin's projections, Ta1's d orbitals hold 4.01 electrons, and dxy + dx²−y² − (dxz + dyz)/2 − dz² is −0.18, with z along the axis of Vzz; Ta2's d orbitals hold 3.82 electrons, and dxy + dx²−y² − (dxz + dyz)/2 − dz² is −0.09, with z along the axis of Vzz. These counts move charge from anions to cations, so they compare only between sites with like neighbours, and to about 0.03 electron. A positive imbalance makes Vzz more positive, but uneven p orbitals, which aren't counted, often outweigh it.", "At Se1, Se2 and Se3, a coarser mesh of k-points may change the gradient by up to a quarter, or by 0.04 × 10²¹ V/m² where it is small.", "The remaining notes are on the crystal's structure and ground state.", "The crystal lies 20 meV per atom above another structure of this formula, a measured one (COD 2310532) in space group P6_3/mmc."]}, "run_times": {"this_property": ["r²SCAN+rVV10 single point with electric field gradients, 2 runs (9 atoms): 22 s (972 k-points) and 40 s (2,112 k-points) on 16 vCPUs (Intel Xeon).", "r²SCAN+rVV10 single point (9 atoms, 480 k-points): 22 s on 16 vCPUs (Intel Xeon).", "Together these used 22 vCPU-minutes."]}}